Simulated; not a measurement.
{"material": "Bi(0001) on BaO(001) (rock salt structure)", "family": "metal films on oxides and halides", "design": {"metal": "Bi(0001)", "substrate": "BaO(001)"}, "interface": "Bi(0001) on BaO(001) (rock salt structure)", "metal_structure": "α-arsenic", "model": "A clean film on a clean face, at 0 K. It is strained to a common cell with at least six of its atoms to a layer, and never to a smaller one or a multiple of that, even where the two lattices match, so it usually meets the face at many different sites. The work of adhesion is the work to part them, or twice the metal's surface energy if that is less. The contact angle follows from it by the Young–Dupré equation.", "method": "r²SCAN+rVV10 with PAW at 450 eV, in the DFT code. The learned potential PET-MAD searched for the face's reconstruction and the film's placing, and DFT relaxed the lowest that it found, with the ceramic's lower half held and the film's outer layers rigid. There is no dipole correction. Each material's crystal and surface energy, and an insulator's band edges, were calculated once beforehand, and aren't among this design's timed runs.", "check_against_measurements": {"summary": "The work of adhesion was compared with published wetting, mostly read at second hand (Harding 1970, Ogino 1973, Li 1992, Gladkikh 2015, and others). Nearly all is of liquid drops, whose works were divided by 0.78, the median ratio of the liquids' measured tensions to the calculated surface energies. On 46 pairs, changes were 0.73 J/m² off, against 0.84 for predicting none, but changes of substrate alone were no better than predicting none, and Fe, Co and Ni on silica came out about 1 J/m² too low. So the least change is supported only for a change of metal. A single contact angle, fitted to all pairs, does better, at 0.60. Pairs that reacted in the laboratory were left out, though some are allowed here, such as Ti on MgO. The angle was not scored, and the height and the barrier are unchecked. Three pairs that were found later, on Y₂O₃ and BaTiO₃, were missed by 0.4 to 0.6 J/m², and leave those figures nearly as they are. Only 16 of the listed crystals were compared, so the rest are unchecked, as are films of Sb, Bi and compounds.", "properties": {"work of adhesion": {"bar": "missed, with an error in a change of 0.73 J/m² where at most 0.45 was allowed, and 73% of signs right where 80% were needed", "least_change_taken_as_resolved": "0.8 J/m²"}}, "failed": {"a work of adhesion's change between two substrates": "an error in a change of 0.68 J/m², against a bar of 0.45 and 0.60 for predicting no change"}}, "warnings": ["There is no spin–orbit coupling, which weakens the bonds of metallic bismuth, and lowers the conduction edge of a compound of lead or bismuth."], "work_of_adhesion_J_per_m2": 0.41, "work_to_part_J_per_m2": 0.41, "work_to_part_before_sides_relax_J_per_m2": 0.52, "work_to_part_by_PET_MAD_J_per_m2": 0.22, "given_back_as_sides_relax_J_per_m2": {"film": 0.04, "ceramic": 0.06}, "contact_angle_degrees": 71, "metal_surface_energy_J_per_m2": 0.31, "ceramic_surface_energy_mean_of_both_faces_J_per_m2": 0.56, "first_layer_above_highest_ceramic_atom_angstrom": 2.79, "first_layer_to_nearest_ceramic_atom": {"Bi–Ba": {"least_angstrom": 3.75, "mean_angstrom": 3.84, "film_atoms": 7, "film_atoms_near_the_least": 7, "near_means_within_angstrom": 0.35}, "Bi–O": {"least_angstrom": 2.35, "mean_angstrom": 3.36, "film_atoms": 7, "film_atoms_near_the_least": 1, "near_means_within_angstrom": 0.35}}, "in_the_top_angstrom_of_a_cell_of_the_bare_face": "1 Ba and 1 O", "area_angstrom2": 121.8, "film_principal_strains": [-0.0034, -0.0136], "angle_as_laid_between_film_shortest_in_plane_bond_and_face_shortest_repeat_degrees": 0.0, "k_mesh": [4, 2, 1], "electron_barrier_with_HSE06_edges_eV": 1.99, "ceramic_HSE06_gap_on_its_mesh_eV": 3.27, "barrier_range_over_the_middle_atoms_eV": 0.78, "barrier_definition": "The bulk's HSE06 conduction edge, lined up on the electrostatic potential at the slab's middle atoms, less the slab's r²SCAN+rVV10 Fermi level. The range is the span of those atoms' line-ups. That span is between single sites of a thin, relaxed slab, and isn't the mean's error. In 173 test designs the innermost atoms alone moved the mean by at most about 0.25 eV.", "bulk_HSE06_and_r2SCAN_edges_seconds_on_16_CPUs": 16, "crystals": ["Bi is indexed in R-3m, with a = 4.521 Å, c = 12.034 Å, as DFT relaxed it. It started from the Crystallography Open Database's entry 9009658, which PET-MAD relaxed first."], "structure_relaxed_by_PET_MAD": {"cell_angstrom": [[-7.803, 0.0, 0.0], [-3.902, -15.607, 0.0], [0.0, 0.0, 29.742]], "elements": ["Ba", "Ba", "Ba", "Ba", "Ba", "Ba", "Ba", "Ba", "O", "O", "O", "O", "O", "O", "O", "O", "Ba", "Ba", "Ba", "Ba", "Ba", "Ba", "Ba", "Ba", "O", "O", "O", "O", "O", "O", "O", "O", "Ba", "Ba", "Ba", "Ba", "Ba", "Ba", "Ba", "Ba", "O", "O", "O", "O", "O", "O", "O", "O", "Bi", "Bi", "Bi", "Bi", "Bi", "Bi", "Bi", "Bi", "Bi", "Bi", "Bi", "Bi", "Bi", "Bi", "Bi", "Bi", "Bi", "Bi", "Bi", "Bi", "Bi", "Bi", "Bi", "Bi", "Bi", "Bi", "Bi", "Bi", "Bi", "Bi", "Bi", "Bi", "Bi", "Bi", "Bi", "Bi", "Bi", "Bi", "Bi", "Bi", "Bi", "Bi"], "positions_angstrom": [[-5.854, -9.758, 5.5], [-5.854, -5.856, 5.5], [-5.854, -1.955, 5.5], [-9.756, -9.758, 5.5], [-1.952, -5.856, 5.5], [-1.952, -1.955, 5.5], [-5.854, -13.66, 5.5], [-9.756, -13.66, 5.5], [-7.83, -7.819, 5.596], [-7.83, -3.918, 5.596], [-0.027, -0.016, 5.596], [-3.928, -7.819, 5.596], [-3.928, -3.918, 5.596], [-3.928, -0.016, 5.596], [-7.83, -11.721, 5.596], [-3.928, -11.721, 5.596], [-7.803, -11.705, 8.231], [-7.803, -7.803, 8.231], [-7.803, -3.902, 8.231], [-3.902, -11.705, 8.231], [-3.902, -7.803, 8.231], [-3.902, -3.902, 8.231], [-3.902, 0.0, 8.231], [0.0, 0.0, 8.231], [-5.852, -9.754, 8.231], [-5.852, -5.852, 8.231], [-5.852, -1.951, 8.231], [-9.754, -9.754, 8.231], [-1.951, -5.852, 8.231], [-1.951, -1.951, 8.231], [-5.852, -13.656, 8.231], [-9.754, -13.656, 8.231], [-5.783, -9.669, 11.034], [-5.846, -5.827, 11.03], [-5.834, -1.991, 11.037], [-9.82, -9.662, 11.094], [-1.941, -5.821, 11.033], [-1.931, -1.985, 11.028], [-5.782, -13.737, 11.033], [-9.813, -13.749, 11.099], [-7.862, -7.834, 10.846], [-7.827, -3.909, 10.845], [-11.747, -15.582, 10.855], [-3.94, -7.784, 10.857], [-3.926, -3.854, 10.846], [-7.867, -15.528, 10.851], [-7.935, -11.68, 11.429], [-4.004, -11.673, 10.818], [-11.712, -4.969, 14.45], [-7.818, -2.752, 14.457], [-11.627, -0.582, 14.263], [-11.798, -9.454, 14.445], [-15.535, -7.142, 14.282], [-11.807, -13.875, 14.444], [-15.429, -11.682, 13.689], [-13.02, -7.189, 16.07], [-9.093, -5.024, 16.035], [-12.991, -2.689, 16.023], [-13.017, -11.662, 16.096], [-8.97, -9.577, 15.594], [-9.128, -0.526, 16.072], [-16.783, -13.771, 15.6], [-14.395, -4.987, 18.618], [-10.493, -2.757, 18.618], [-6.592, -0.528, 18.618], [-14.395, -9.446, 18.618], [-10.493, -7.216, 18.618], [-14.395, -13.905, 18.618], [-10.493, -11.675, 18.618], [-11.794, -4.987, 20.231], [-7.892, -2.757, 20.231], [-11.794, -0.528, 20.231], [-11.794, -9.446, 20.231], [-15.696, -7.216, 20.231], [-11.794, -13.905, 20.231], [-15.696, -11.675, 20.231], [-13.094, -7.216, 22.629], [-9.193, -4.987, 22.629], [-13.094, -2.757, 22.629], [-13.094, -11.675, 22.629], [-9.193, -9.446, 22.629], [-9.193, -0.528, 22.629], [-16.996, -13.905, 22.629], [-14.395, -4.987, 24.242], [-10.493, -2.757, 24.242], [-6.592, -0.528, 24.242], [-14.395, -9.446, 24.242], [-10.493, -7.216, 24.242], [-14.395, -13.905, 24.242], [-10.493, -11.675, 24.242]]}, "structure_relaxed_by_DFT": {"cell_angstrom": [[-7.803, 0.0, 0.0], [-3.902, -15.607, 0.0], [0.0, 0.0, 29.742]], "elements": ["Ba", "Ba", "Ba", "Ba", "Ba", "Ba", "Ba", "Ba", "O", "O", "O", "O", "O", "O", "O", "O", "Ba", "Ba", "Ba", "Ba", "Ba", "Ba", "Ba", "Ba", "O", "O", "O", "O", "O", "O", "O", "O", "Ba", "Ba", "Ba", "Ba", "Ba", "Ba", "Ba", "Ba", "O", "O", "O", "O", "O", "O", "O", "O", "Bi", "Bi", "Bi", "Bi", "Bi", "Bi", "Bi", "Bi", "Bi", "Bi", "Bi", "Bi", "Bi", "Bi", "Bi", "Bi", "Bi", "Bi", "Bi", "Bi", "Bi", "Bi", "Bi", "Bi", "Bi", "Bi", "Bi", "Bi", "Bi", "Bi", "Bi", "Bi", "Bi", "Bi", "Bi", "Bi", "Bi", "Bi", "Bi", "Bi", "Bi", "Bi"], "positions_angstrom": [[-5.854, -9.758, 5.5], [-5.854, -5.856, 5.5], [-5.854, -1.955, 5.5], [-9.756, -9.758, 5.5], [-1.952, -5.856, 5.5], [-1.952, -1.955, 5.5], [-5.854, -13.66, 5.5], [-9.756, -13.66, 5.5], [-7.83, -7.819, 5.596], [-7.83, -3.918, 5.596], [-0.027, -0.016, 5.596], [-3.928, -7.819, 5.596], [-3.928, -3.918, 5.596], [-3.928, -0.016, 5.596], [-7.83, -11.721, 5.596], [-3.928, -11.721, 5.596], [-7.803, -11.705, 8.231], [-7.803, -7.803, 8.231], [-7.803, -3.902, 8.231], [-3.902, -11.705, 8.231], [-3.902, -7.803, 8.231], [-3.902, -3.902, 8.231], [-3.902, 0.0, 8.231], [0.0, 0.0, 8.231], [-5.852, -9.754, 8.231], [-5.852, -5.852, 8.231], [-5.852, -1.951, 8.231], [-9.754, -9.754, 8.231], [-1.951, -5.852, 8.231], [-1.951, -1.951, 8.231], [-5.852, -13.656, 8.231], [-9.754, -13.656, 8.231], [-5.79, -9.69, 10.982], [-5.862, -5.838, 10.983], [-5.859, -1.977, 10.992], [-9.812, -9.69, 11.003], [-1.96, -5.825, 10.992], [-1.952, -1.97, 10.983], [-5.796, -13.724, 10.984], [-9.818, -13.717, 11.005], [-7.776, -7.862, 10.866], [-7.785, -3.932, 10.849], [-11.694, -15.609, 10.842], [-3.888, -7.816, 10.84], [-3.882, -3.888, 10.85], [-7.781, -15.565, 10.868], [-7.786, -11.72, 11.31], [-3.866, -11.714, 10.826], [-11.758, -4.949, 14.196], [-7.854, -2.795, 14.203], [-11.725, -0.521, 14.078], [-11.757, -9.421, 14.247], [-15.641, -7.23, 14.1], [-11.756, -13.925, 14.242], [-15.6, -11.668, 13.654], [-13.084, -7.188, 15.832], [-9.15, -5.025, 15.819], [-13.045, -2.711, 15.813], [-13.134, -11.676, 15.746], [-9.089, -9.516, 15.687], [-9.178, -0.55, 15.83], [-16.873, -13.826, 15.651], [-14.38, -4.989, 18.26], [-10.479, -2.759, 18.26], [-6.577, -0.53, 18.26], [-14.38, -9.448, 18.26], [-10.479, -7.218, 18.26], [-14.38, -13.907, 18.26], [-10.479, -11.677, 18.26], [-11.779, -4.989, 19.873], [-7.878, -2.759, 19.873], [-11.779, -0.53, 19.873], [-11.779, -9.448, 19.873], [-15.681, -7.218, 19.873], [-11.779, -13.907, 19.873], [-15.681, -11.677, 19.873], [-13.08, -7.218, 22.271], [-9.178, -4.989, 22.271], [-13.08, -2.759, 22.271], [-13.08, -11.677, 22.271], [-9.178, -9.448, 22.271], [-9.178, -0.53, 22.271], [-16.982, -13.907, 22.271], [-14.38, -4.989, 23.884], [-10.479, -2.759, 23.884], [-6.577, -0.53, 23.884], [-14.38, -9.448, 23.884], [-10.479, -7.218, 23.884], [-14.38, -13.907, 23.884], [-10.479, -11.677, 23.884]]}, "notes_on_the_results": {"warnings": ["The ceramic's top, from which the height is taken, is at its highest O, and 0.34 Å above the bare face's. Of the atoms in its outer 1 Å, 1 of 8 O has risen by 0.43 Å. The rest have kept their heights within 0.1 Å."]}, "run_times": ["search of a film's placings with PET-MAD (90 atoms): 57 s on 16 vCPUs (AMD EPYC).", "r²SCAN+rVV10 relaxation of a slab, 5 runs (42 to 90 atoms): 31 to 397 s each on 16 vCPUs (AMD EPYC).", "r²SCAN+rVV10 levels of a slab (90 atoms): 114 s on 16 vCPUs (AMD EPYC)."]}